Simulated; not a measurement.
{"formula": "K2MgSnCl6", "space_group": "P2_1/c", "property": "Mössbauer parameters", "of": {"nucleus": "119Sn"}, "method": {"name": "r²SCAN+rVV10", "program": "dft", "known_error": "In our tests its isomer shifts missed 27 measured ones by 0.12 mm/s on average, and its splittings were typically a quarter off, and too large for tin(II)."}, "notes": ["The parameters are for atoms at rest. Velocities are for the γ ray of 23.87 keV. The splitting has the sign of eQVzz, for the excited level's tabulated quadrupole moment Q of −132 mb (Stone, IAEA, INDC(NDS)-0833, 2021).", "The isomer shift is against CaSnO₃ or SnO₂, from the density at the nucleus by a straight line that is fitted to the measured shifts of 27 sites. How well it ranks similar crystals hasn't been tested.", "Spin–orbit coupling is left out, which can move the gradients at and beside Sn. In our tests it moved some heavy elements' by next to nothing, and Bi's in Bi₂Se₃ by over half.", "Where the asymmetry is near 1, the signs and Vzz's axis say little.", "The remaining notes are on the crystal's structure and ground state.", "The gap of a halide in r²SCAN+rVV10 is typically 25 to 35% too narrow, by our tests."], "values": {"sites": {"Sn": {"isomer_shift_mm_per_s": 4.4, "quadrupole_splitting_mm_per_s": 0.08, "Vzz_1e21_V_per_m2": -0.92, "asymmetry": 0.83, "Vzz_axis": "at 41° to its shortest bond (to Cl)"}}}, "structure": {"cell": {"a": 7.031, "b": 7.443, "c": 12.375, "beta": 124.49}, "sites": [["K", "4e", 0.2216, 0.0776, 0.7479], ["Mg", "2a", 0, 0, 0], ["Sn", "2d", 0.5, 0, 0.5], ["Cl", "4e", 0.1241, 0.2116, 0.4491], ["Cl", "4e", 0.2448, 0.6812, 0.451], ["Cl", "4e", 0.3341, 0.0225, 0.2341]], "relaxed_in": "r²SCAN+rVV10", "starting_structure": "a calculated one from the Alexandria database"}, "ground_state": {"method": "r²SCAN+rVV10", "program": "dft", "energy_above_hull_meV_per_atom": 28, "magnetic_order": "none"}, "notes_on_the_results": {"notes": ["By Löwdin's projections, Sn's valence shell holds 1.94 s and 1.31 p electrons, of which the p orbital along the axis of Vzz holds 0.45 electrons, and the two across it 0.43 each on average. These counts move charge from anions to cations, so they compare only between sites with like neighbours, and to about 0.03 electron. In our tests an imbalance of under 0.2 electron followed the gradient poorly. In a few test crystals an s electron was worth about +3.6 mm/s of shift, and a p electron −0.4."]}, "run_times": {"this_property": ["r²SCAN+rVV10 single point with electric field gradients (20 atoms, 72 k-points): 7 s on 16 vCPUs (AMD EPYC).", "r²SCAN+rVV10 single point (20 atoms, 72 k-points): 21 s on 16 vCPUs (Intel Xeon).", "Together these used 7.5 vCPU-minutes."]}}